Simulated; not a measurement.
{"formula": "K4V2O7", "space_group": "C2/m", "property": "point defect", "of": {"defect": "O vacancy", "site_is_one_of": [["O", "2b", 0, 0.5, 0], ["O", "4i", 0.2139, 0, 0.8587], ["O", "8j", 0.1198, 0.2781, 0.3289]]}, "method": {"name": "r²SCAN supercell at one k-point, searched from several starting structures in PBEsol, corrected for its size, and set against HSE06's band edges", "program": "VASP 6.6.1, with our DFT code for the band edges and the permittivity, and pydefect 0.10.1 for the correction", "known_error": "Seven anion vacancies' levels were 0.6 eV from measured ones on average; formation energies were 0.5 eV off for Schottky and Frenkel pairs, nearly all in halides, and a like calculation of neutral oxygen vacancies was 0.8 eV off."}, "notes": ["The remaining notes are on the crystal's structure and ground state.", "In a chromate or an alkali metal's vanadate, the gap in r²SCAN can be too wide, as four were by 15 to 23% in our tests."], "caution": "Some of these results are doubtful; see the notes after them.", "structure": {"cell": {"a": 10.324, "b": 6.2, "c": 7.211, "beta": 102.11}, "sites": [["K", "2a", 0, 0, 0], ["K", "2c", 0, 0, 0.5], ["K", "4i", 0.3236, 0, 0.3011], ["V", "4i", 0.3624, 0, 0.7975], ["O", "2b", 0, 0.5, 0], ["O", "4i", 0.2139, 0, 0.8587], ["O", "8j", 0.1198, 0.2781, 0.3289]], "relaxed_in": "r²SCAN", "starting_structure": "a calculated one from the Materials Project"}, "values": {"stable_charges": null, "transition_levels": null, "formation_energy_with_fermi_level_at_valence_band_top_eV": null, "formation_energy_with_fermi_level_in_mid_gap_eV": null}, "ground_state": {"method": "r²SCAN", "program": "our DFT code", "energy_above_hull_meV_per_atom": 0, "magnetic_order": "none"}, "notes_on_the_results": {"notes": ["By its imaginary polar vibration the perfect crystal would distort at 0 K, and these numbers are for the undistorted form.", "Charges from +2 to 0 were calculated, in a supercell of 52 atoms whose images lie 9.5 Å apart. There, at one mean-value k-point, away from Γ, VASP relaxed eight defect structures with PBEsol, and then, with r²SCAN, the best at each charge that the defect held. A relaxation stops, often at its first step in the second functional, once it is predicted to gain under 4 meV more in the first or 8 meV in the second, and that gain is counted. One that runs out of steps may have up to 50 meV left. The size correction (after Kumagai and Oba) uses a static permittivity taken as 6.1 to 19.4 by axis. In our DFT code's perturbation theory with r²SCAN a polar vibration is imaginary, at 38i cm⁻¹, so the crystal has no static permittivity of its own, and that vibration is taken as real and very soft.", "The band edges are HSE06's, by our DFT code, 5.1 eV apart. Aligned by the mean electrostatic potential, HSE06's valence-band top lies 0.69 eV below r²SCAN's, and its conduction-band bottom 0.54 eV above r²SCAN's, whose gap is 3.83 eV with the supercell's settings. Unless it is said below, a deep level stays put while those edges move, so its depth changes by that edge's shift.", "The defect's levels aren't settled, since at a charge of +2 the whole cell rearranged. Started from the same rearrangement, the perfect supercell gains nothing that matters in PBEsol, so the rearrangement is the defect's own, and reaches too far for this cell.", "The study goes on without counting those runs of the defect, so none of the numbers below is settled. That leaves no calculated state at a charge of +2, though one there may be stable. It may lie far lower, so any formation energy below may be far too high, and any charge beyond those that were calculated is a guess. As the Fermi level rises through the gap, the defect's charge goes from +1 to 0. (+1/0) lies 1.90 eV above the valence-band top and 3.17 eV below the conduction-band bottom.", "At a charge of +1, with one unpaired electron and 80% of the atoms' spin on two V, its 2 nearest V (at first 1.81 Å away) move about 0.3 Å inwards. At a charge of 0, its 2 nearest V (at first 1.81 Å away) move about 0.4 Å inwards.", "Formation energy, not settled: 1.52 eV with the Fermi level in mid-gap (−0.38 eV at the valence-band top and 1.52 eV at the conduction-band bottom), under the conditions of growth that favour the defect most, with a chemical potential, counted from the element at 0 K, of −3.54 eV for O, in equilibrium with solid K₃VO₄ (structure by analogy) and solid KV₁₀O₁₅ (structure by analogy). Under the conditions that favour it least, it costs 2.44 eV more. Where the energy is below zero, the defect would form until it had moved the Fermi level.", "At a charge of +1 the defect can capture an electron from the conduction-band bottom, which frees 3.17 eV. Its luminescence isn't settled, since its levels aren't, so these numbers are only for information. The atoms then move, by 4.6 amu^½ Å in mass-weighted distance, and give 1.01 eV to phonons, so the emission peaks at 2.16 eV. Of that relaxation, 0.59 eV is the correction for the cell's size, mostly for the ions' polarisation beyond it. The motion and its forces are only those within the cell. By the forces that set off that motion, the phonons' mean energy is 56 meV, and so the Huang–Rhys factor is 18. That makes the band 0.56 eV wide at half its height in the cold, and 0.63 eV at 300 K. The two states' parabolas cross 1.2 eV up, which is the classical barrier to capture without light. Any error in HSE06's gap passes into these energies.", "At a charge of +2 at least one starting structure didn't settle, or rearranged the whole cell, and is left out. It didn't settle on every site, so a lower one may have been missed. No run was made at a negative charge, since the search stops where PBEsol shows no level of the defect's own for more electrons, so such a state isn't ruled out.", "These further numbers aren't settled. A state at a charge of +2 isn't counted, since the whole cell rearranged. If it is counted, then by r²SCAN's own states, at +2, +1 and 0, (+2/0) lies 1.54 eV below the conduction-band bottom. The formation energy in mid-gap is then −0.45 eV, under the conditions of growth that favour the defect most."]}, "run_times": {"this_property": ["Our DFT code, r²SCAN single point (13 atoms, 48 k-points): 9 s on 4 vCPUs (Intel Xeon 6975P-C).", "Our DFT code, HSE06 single point with band energies (13 atoms, 3×3×3 k-mesh, bands at 3 k-points): 47 s on 16 vCPUs (Intel Xeon).", "Our DFT code, r²SCAN single point with band energies (13 atoms, 90 k-points, bands at 4 k-points): 20 s on 4 vCPUs (Intel Xeon).", "Our DFT code, r²SCAN DFPT Γ-point phonons, permittivity and Born charges with their ground state (13 atoms, 48 k-points, further k-points of its own for the field's response): 21 s on 16 vCPUs (AMD EPYC).", "pydefect, finite-size charge corrections, 8 runs: 2 to 3 s each on 4 vCPUs, summing to 17 s.", "Its runs, timed or not, include those on the perfect crystal, and any on an element, but not those behind its hull of competing phases."]}}